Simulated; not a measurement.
{"formula": "BaGeOF4", "space_group": "Pbcm", "property": "point defect", "of": {"defect": "F on O's site"}, "method": {"name": "HSE06 supercell at one k-point, with the atoms held where r²SCAN left them after a search in PBEsol, and corrected for its size", "program": "VASP 6.6.1, with our DFT code for the band gap and the permittivities, and pydefect 0.10.1 for the correction"}, "notes": ["Charges from +1 to −1 were calculated, in a supercell of 112 atoms whose images lie 10.7 Å apart. There, at one mean-value k-point, away from Γ, VASP relaxed ten defect structures with PBEsol, and then, with r²SCAN, the best at each charge that the defect held. A relaxation stops, often at its first step in the second functional, once it is predicted to gain under 4 meV more in the first or 8 meV in the second, and that gain is counted. One that runs out of steps may have up to 50 meV left. The size correction (after Kumagai and Oba) uses a static permittivity of 8.7 to 11.4 by axis.", "Only the nearest neighbours are listed, so longer bonds may be left out.", "The remaining notes are on the crystal's structure and ground state.", "The gap of a halide in r²SCAN is typically 25 to 35% too narrow, by our tests."], "caution": "Some of these results are doubtful; see the notes after them.", "values": {"host_band_gap_eV": 6.28, "stable_charges": [1, -1], "transition_levels": [{"charges": "+1/-1", "above_valence_band_eV": 4.44, "below_conduction_band_eV": 1.84}]}, "structure": {"cell": {"a": 5.304, "b": 13.34, "c": 5.34}, "sites": [["Ba", "4d", 0.2362, 0.1008, 0.25], ["Ge", "4d", 0.1994, 0.8234, 0.25], ["O", "4c", 0.941, 0.25, 0], ["F", "4d", 0.0809, 0.4093, 0.25], ["F", "4d", 0.4902, 0.2689, 0.25], ["F", "8e", 0.321, 0.5837, 0.517]], "relaxed_in": "r²SCAN", "starting_structure": "a guess, made by putting other elements into another crystal's structure, and relaxing or resizing it with learned potentials"}, "ground_state": {"method": "r²SCAN", "program": "our DFT code", "energy_above_hull_meV_per_atom": 0, "magnetic_order": "none"}, "notes_on_the_results": {"notes": ["VASP then ran HSE06 on three of the defect's structures and on the perfect cell, with the atoms held. Those are the states that were stable in r²SCAN or might become so, and the hybrid hasn't tested any other charge. The valence-band top is the perfect cell's highest level, moved by r²SCAN's step from its k-point to the true top, and the gap of 6.3 eV is HSE06's by our DFT code.", "As the Fermi level rises through the gap, the defect's charge goes from +1 to −1. (+1/−1) lies 4.44 eV above the valence-band top and 1.84 eV below the conduction-band bottom. It takes more than one electron at once (negative U), and there the charge 0 lies 0.37 eV higher.", "Counting from the valence-band top, the study from r²SCAN's energies, in the same gap, has (+1/−1) at 4.41 eV.", "At a charge of +1, it has 2 Ge at 1.98 Å, where O had 2 Ge at 1.81 Å. At a charge of −1, it has 1 Ge at 1.83 Å and 1 Ba at 2.60 Å, where O had 2 Ge at 1.81 Å (of which 1 Ge is now 2.60 Å away), and lies 0.7 Å off the site.", "HSE06 often makes so wide a gap too narrow, by a few tenths of an eV or, in the widest, by over 2 eV, so levels may lie further from one edge or both than is given, and one just inside the true gap may be missed."], "on_the_method": {"known_error": "This sort of defect wasn't checked systematically, but donors' levels deeper than 0.1 eV were 0.3 eV from measured ones on average, and anion vacancies' 0.5 eV."}}, "run_times": {"this_property": ["Our DFT code, r²SCAN single point (28 atoms, 36 k-points): 16 s on 4 vCPUs (AMD EPYC).", "Our DFT code, HSE06 single point with band energies (28 atoms, 18 k-points, bands at 2 k-points): 96 s on 16 vCPUs (Intel Xeon).", "Our DFT code, r²SCAN single point with band energies (28 atoms, 64 k-points, bands at 4 k-points): 31 s on 4 vCPUs (AMD EPYC).", "Our DFT code, r²SCAN DFPT Γ-point phonons, permittivity and Born charges with their ground state (28 atoms, 36 k-points, further k-points of its own for the field's response): 82 s on 16 vCPUs (Intel Xeon).", "pydefect, finite-size charge corrections, 11 runs: 2 to 3 s each on 4 vCPUs, summing to 28 s.", "Its runs, timed or not, include those on the perfect crystal, and the semilocal search for the defect's structures."]}}